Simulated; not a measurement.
{"formula": "Sr2LaNbO6", "space_group": "P2_1/c", "property": "large polarons", "method": {"name": "r²SCAN, by Fröhlich's model and Feynman's solution of it, from the band masses, the Born charges and the vibrations at Γ", "program": "dft", "known_error": "In our tests on six simple semiconductors and halides, the electrons' coupling lay within 20% of the value that follows from measurements in five (listed by Devreese, arXiv:cond-mat/0004497) and was half of it in CuCl (whose measured phonon we took from memory), and holes, edges of d or f bands and compounds of Pb, Bi or Po weren't tested."}, "notes": ["Masses are in electron masses, at the polar phonons' energy from each band edge, and α is the Fröhlich coupling. The model leaves out short-range forces, which can trap a carrier whatever its α.", "Here k is in the reciprocal vectors of the cell that is given.", "The remaining notes are on the crystal's structure and ground state.", "In a wide-gap oxide of Ti, V, Nb, Ta, Mo or W, the gap in r²SCAN is typically 0 to 15% below the measured edge of absorption, by our tests."], "caution": "The crystal's structure or ground state is in some doubt; see the notes after the results.", "structure": {"cell": {"a": 5.887, "b": 6.072, "c": 10.249, "beta": 124.71}, "sites": [["Sr", "4e", 0.2609, 0.0475, 0.7475], ["La", "2a", 0, 0, 0], ["Nb", "2d", 0.5, 0, 0.5], ["O", "4e", 0.1738, 0.042, 0.2749], ["O", "4e", 0.2743, 0.6825, 0.0484], ["O", "4e", 0.3832, 0.2281, 0.0606]], "relaxed_in": "r²SCAN", "starting_structure": "a calculated one from the Alexandria database"}, "values": {"electron_frohlich_coupling": 3.06, "electron_polaron_binding_meV": 215, "electron_polaron_mass_m_e": 2.1, "hole_frohlich_coupling": null, "hole_polaron_binding_meV": null, "hole_polaron_mass_m_e": null, "mean_longitudinal_polar_phonon_meV": 67}, "ground_state": {"method": "r²SCAN", "program": "dft", "energy_above_hull_meV_per_atom": 16, "magnetic_order": "none"}, "notes_on_the_results": {"notes": ["ε∞ is 4.30 and ε₀ is 40.3, and 1/ε∞ − 1/ε₀, as a mean over directions, is 0.207. The longitudinal polar modes that screen most lie between 30 and 83 meV.", "Electrons, at Γ: the conductivity mass is 1.1, and α uses ⟨√m⟩² = 1.0. Summed over the polar modes, α is 3.06, and with a mean phonon of 67 meV the length √(ħ/2mω) is 7.5 Å. The polaron is bound by 215 meV, and its mass is 2.1. Another valley at the zone-boundary point k = (0.5, 0.5, −0.5), 0.13 eV further from the gap, is left out.", "Holes, at the zone-boundary point k = (0.5, 0, 0): the conductivity mass is 6.8, and α uses ⟨√m⟩² = 6.7. Summed over the polar modes, α is 7.76, and with a mean phonon of 68 meV the length √(ħ/2mω) is 2.9 Å. The polaron is bound by 630 meV, and its mass is 240. With the band's anisotropy, the coupling adds to the polaron's mass, to first order, as α = 9.55 would in a round band. By direction and band, the masses run from about 2.3 to 15 or more, so one mass stands for them only roughly. The polaron's binding and mass are unsure, since so strongly coupled a carrier may well trap itself and hop, which a large polaron's model doesn't describe. Many carriers would lie further from the edge than the band was followed, so the conductivity mass and the polaron's mass are rough. None of these numbers for the holes counts as a value, since in r²SCAN another valley at a point near k = (0.14, 0.35, −0.55), or a flat stretch of the band, lies within 0.05 eV of their edge, and the model leaves that out.", "Each band within 0.12 eV of an edge is calculated out to 0.4 Å⁻¹ from it, and interpolated smoothly between the calculated directions. The conductivity mass is from the carriers' mean squared speed in those bands, by Boltzmann's weights. Their kT is set to two fifths of the phonons' energy, so that a parabolic band's current would be carried at that energy.", "For the coupling and the range of masses, a band is taken as a parabola in each direction, which understates α and the polaron's mass where it flattens further out. Where it doesn't reach the phonons' energy, the parabola is fitted where it comes nearest to that, and is rough. In the coupling, a split-off band counts by its Boltzmann factor at 300 K, or is left out if it's over 0.04 eV away and flat in some direction. A polaron's mass is the conductivity mass times the factor that Feynman's whole solution gives for the ellipsoid that best fits its band.", "The remaining notes are on the crystal's structure and ground state.", "Learned potentials relaxed some other structures of this formula and put them higher, and DFT didn't calculate them, so one may still be lower."]}, "run_times": {"this_property": ["r²SCAN DFPT Γ-point phonons, permittivity and Born charges with their ground state (20 atoms, 36 k-points, further k-points of its own for the field's response): 85 s on 16 vCPUs (Intel Xeon).", "r²SCAN single point with band energies, 2 runs (20 atoms, 36 k-points, bands at 105 k-points): 21 to 24 s each on 16 vCPUs (Intel Xeon).", "r²SCAN single point with band energies, 5 runs (20 atoms, 36 k-points): from 17 s (bands at 5 k-points) to 20 s (bands at 20 k-points) on 4 vCPUs (Intel Xeon), summing to 93 s.", "Together these used 41 vCPU-minutes."]}}